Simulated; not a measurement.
{"formula": "YGaIrO6", "space_group": "P-31c", "property": "Bader charges", "method": {"name": "r²SCAN, with Bader's analysis of the density", "program": "our DFT code", "known_error": "In our tests on over 100 crystals, our DFT code's and VASP's mean charges of an element differed by 0.01 e in the median, and by about 0.3 e at most, in perchlorates, where our DFT code's match a calculation with all the electrons."}, "notes": ["A Bader charge is not an oxidation state: in a salt it's usually smaller, and in an alloy it also counts how the atoms share the space.", "Our own script averages the atoms' charges, and gives any maximum of the density on a bond between two like atoms of a non-metal or metalloid to those atoms.", "The values leave out spin–orbit coupling.", "The remaining notes are on the crystal's structure and ground state.", "The magnetic orders were compared without spin–orbit coupling, which is strong on Ir, and can change which is lowest.", "r²SCAN can choose the wrong magnetic order, or give one to a crystal that really has none."], "caution": "The crystal's structure or ground state is in some doubt; see the notes after the results.", "values": {"mean_charges_e": {"Y": 2.34, "Ga": 2.01, "Ir": 2.31, "O": -1.11}, "mean_basin_volumes_Å3": {"Y": 12.8, "Ga": 6.9, "Ir": 10.5, "O": 13.2}}, "structure": {"cell": {"a": 5.103, "c": 9.691}, "sites": [["Y", "2b", 0, 0, 0], ["Ga", "2c", "1/3", "2/3", 0.25], ["Ir", "2d", "2/3", "1/3", 0.25], ["O", "12i", 0.0074, 0.364, 0.6407]], "relaxed_in": "r²SCAN", "starting_structure": "a calculated one from the Alexandria database"}, "ground_state": {"method": "r²SCAN", "program": "our DFT code", "energy_above_hull_meV_per_atom": 34, "magnetic_order": "antiferromagnetic", "kind_of_order_is_decided_in_this_method": false}, "notes_on_the_results": {"notes": ["The remaining notes are on the crystal's structure and ground state.", "The magnetic order is undecided, since the states that were compared may fill their orbitals differently.", "Without a U, the gap in r²SCAN of a compound with moments on an open d shell can be several times too narrow."]}, "run_times": {"this_property": ["Our DFT code, r²SCAN single point with Bader charges (36 atoms, 90 k-points, spin-polarised): 44 s on 16 vCPUs (AMD EPYC)."]}}